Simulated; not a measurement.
{"formula": "AgZn3", "space_group": "Pmm2", "property": "orbital make-up of the electronic states", "method": {"name": "r²SCAN, with Löwdin's projections of the states", "program": "our DFT code", "known_error": "In our tests on 61 crystals, our DFT code and VASP agreed within 0.05 eV on a centre and 1 point on a share nine times in ten, but another choice of orbitals often changes a share by 10 to 60% of itself, and typically moves a centre by 0.1 eV, or by 0.3 for an early metal's d and 0.7 for a metal's p."}, "notes": ["Our DFT code projects the states on free atoms' orbitals, made orthogonal by Löwdin's method, and our own script averages over energy, so counts and shares are approximate.", "A shell's centre is the mean energy of the middle 80% of its filled states, over all its element's atoms, and its marks are the means around their 10% and 90% points. Its count includes its share of the bonds, so a formally empty shell has one too.", "In our tests against measurement (in arXiv:1505.05245 and arXiv:2007.11150), r²SCAN put the d states of Zn and Cd 1.6 to 3.2 eV too high.", "Energies are from the Fermi level, and states are counted down to −12 eV, or −17 for Zn 3d. A shell may have gaps between its marks, so its centre is a mean and needn't be a level. Weight in a distant band can pull a mark far out, and the centre too.", "Densities of states are of both spins, and are converged to about 5%, except beside narrow peaks and in dips. Those at the Fermi level are averaged over about 0.1 eV, so beside a steep edge they take in its tail."], "caution": "Some of these results are doubtful; see the notes after them.", "structure": {"cell": {"a": 2.83, "b": 4.357, "c": 4.818}, "sites": [["Ag", "1a", 0, 0, 0], ["Zn", "1b", 0, 0.5, 0.3383], ["Zn", "1c", 0.5, 0, 0.4975], ["Zn", "1d", 0.5, 0.5, 0.8252]], "relaxed_in": "r²SCAN", "starting_structure": "a calculated one from the Alexandria database"}, "values": {"filled_shells": {"Ag 4d": {"electrons_per_atom": 9.9, "centre_eV": -5.54, "lower_mark_eV": -7.1, "upper_mark_eV": -4.4}, "Zn 3d": {"electrons_per_atom": 10.0, "centre_eV": -7.87, "lower_mark_eV": -8.4, "upper_mark_eV": -7.2}}, "states_at_the_fermi_level_per_eV_per_atom": 0.21, "mean_states_per_eV_per_atom_in_ranges_from_the_fermi_level": {"−1.5 to 0 eV": 0.27, "−0.3 to 0 eV": 0.23, "0 to 0.3 eV": 0.2, "0 to 1.5 eV": 0.2}, "shares_at_the_fermi_level_percent": {"Ag 4d": 4, "Zn 3d": 2, "the rest": 95}, "states_at_the_fermi_level_per_eV_per_atom_of_its_element": {"Ag 4d": 0.033, "Zn 3d": 0.004}}, "ground_state": {"method": "r²SCAN", "program": "our DFT code", "energy_above_hull_meV_per_atom": 8, "magnetic_order": "none"}, "notes_on_the_results": {"notes": ["Within 1.5 eV of the Fermi level the density of states, per eV and atom and averaged over about 0.1 eV, is highest (0.30) at −1.15 eV. Within 1.5 eV of the Fermi level it is lowest (0.18) at +0.45 eV.", "The rest of the states lies in shells that aren't named, such as most elements' outer s, or in no orbital, as between the atoms. At the Fermi level it is so large that the named shells are a poor description. Most metals' empty p shells aren't projected on, so their neighbours' counts and shares take in part of that weight."]}, "run_times": {"this_property": ["Our DFT code, r²SCAN single point with density of states (4 atoms, 832 k-points, 4,830-point k-mesh for the density of states): 2.2 min on 4 vCPUs (Intel Xeon)."]}}